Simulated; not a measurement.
{"formula": "Mn3Ir", "space_group": "Pm-3m", "property": "Bader charges", "method": {"name": "r²SCAN, with Bader's analysis of the density", "program": "our DFT code", "known_error": "In our tests on over 100 crystals, our DFT code's and VASP's mean charges of an element differed by 0.01 e in the median, and by about 0.3 e at most, in perchlorates, where our DFT code's match a calculation with all the electrons."}, "notes": ["Sites are numbered by element in the order of the structure's list, and are given only where an element's atoms differ by 0.05 e or more.", "A range is over the atoms of one site, which the magnetic order or its distortion makes unlike.", "A Bader charge is not an oxidation state: in a salt it's usually smaller, and in an alloy it also counts how the atoms share the space.", "Our own script averages the atoms' charges, and gives any maximum of the density on a bond between two like atoms of a non-metal or metalloid to those atoms.", "Electrons between the atoms, as in an electride, count as an atom's unless the density has a maximum there.", "The values leave out spin–orbit coupling.", "The remaining notes are on the crystal's structure and ground state.", "r²SCAN can give a metal moments that are too large, or that the real one lacks, and can choose the wrong order.", "r²SCAN's large moments on Mn made several metals' volumes over 5% too large in our tests."], "caution": "The crystal's structure or ground state is in some doubt; see the notes after the results.", "values": {"mean_charges_e": {"Mn": 0.52, "Ir": -1.55}, "charges_of_unlike_sites_e": {"Mn": {"from": 0.48, "to": 0.54}}, "mean_basin_volumes_Å3": {"Mn": 11.5, "Ir": 21.0}}, "structure": {"cell": {"a": 3.817}, "sites": [["Mn", "3c", 0, 0.5, 0.5], ["Ir", "1a", 0, 0, 0]], "relaxed_in": "r²SCAN", "starting_structure": "a calculated one from the Alexandria database"}, "ground_state": {"method": "r²SCAN", "program": "our DFT code", "energy_above_hull_meV_per_atom": 0, "magnetic_order": "ferrimagnetic"}, "notes_on_the_results": {"notes": ["The remaining notes are on the crystal's structure and ground state.", "A non-collinear magnetic order, of which none was calculated, is likely to be lower.", "In its magnetic order, a distortion strains the crystal by up to 2.3%, which is averaged out in the structure that is given."]}, "run_times": {"this_property": ["Our DFT code, r²SCAN single point with Bader charges (4 atoms, 3,718 k-points, spin-polarised): 42 s on 4 vCPUs (AMD EPYC)."]}}